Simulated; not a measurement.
{"formula": "InAl3N4", "space_group": "Cm", "property": "point defect", "of": {"defect": "interstitial Al"}, "method": {"name": "HSE06 supercell at one k-point, with the atoms held where r²SCAN left them after a search in PBEsol, and corrected for its size", "program": "VASP 6.6.1, with our DFT code for the band gap and the permittivities, and pydefect 0.10.1 for the correction", "known_error": "This sort of defect wasn't checked systematically, but donors' levels deeper than 0.1 eV were 0.3 eV from measured ones on average, and anion vacancies' 0.5 eV."}, "notes": ["Charges from +3 to +1 were calculated, in a supercell of 72 atoms whose images lie 9.6 Å apart. There, at one mean-value k-point, away from Γ, VASP relaxed six defect structures with PBEsol, and then, with r²SCAN, the best at each charge that the defect held. A relaxation stops, often at its first step in the second functional, once it is predicted to gain under 4 meV more in the first or 8 meV in the second, and that gain is counted. One that runs out of steps may have up to 50 meV left. The size correction (after Kumagai and Oba) uses a static permittivity of 8.7 to 9.7 by axis.", "Each charge's spin was chosen in PBEsol, at a k-point that splits degenerate levels, so a higher one may be the true one. Only its likeliest places were calculated, so a lower one may have been missed. Only the nearest neighbours are listed, so longer bonds may be left out.", "The remaining notes are on the crystal's structure and ground state.", "The gap in r²SCAN is typically 20 to 30% too narrow, by our tests."], "caution": "Some of these results are doubtful; see the notes after them.", "structure": {"cell": {"a": 11.774, "b": 3.202, "c": 5.575, "beta": 117.84}, "sites": [["In", "2a", 0, 0, 0], ["Al", "2a", 0.2443, 0, 0.5813], ["Al", "2a", 0.4968, 0, 0.5036], ["Al", "2a", 0.7546, 0, 0.0932], ["N", "2a", 0.2037, 0, 0.2049], ["N", "2a", 0.4232, 0, 0.734], ["N", "2a", 0.6861, 0, 0.6944], ["N", "2a", 0.9375, 0, 0.2983]], "relaxed_in": "r²SCAN", "starting_structure": "an ordered model of a disordered alloy, made by putting other elements into a structure from the Materials Project or the Crystallography Open Database and relaxing it with the learned potential PET-OMat"}, "values": {"host_band_gap_eV": 3.5, "stable_charges": [3, 2, 1, 0], "further_charges_may_be_stable": true, "transition_levels": [{"charges": "+3/+2", "above_valence_band_eV": null, "below_conduction_band_eV": null}, {"charges": "+2/+1", "above_valence_band_eV": null, "below_conduction_band_eV": null}, {"charges": "+1/0", "above_valence_band_eV": 3.46, "below_conduction_band_eV": 0.04, "kind": "shallow donor"}]}, "ground_state": {"method": "r²SCAN", "program": "our DFT code", "energy_above_hull_meV_per_atom": 85, "magnetic_order": "none"}, "repeats": [{"of": "the study of a defect in HSE06", "report": ["Where the record gives no value, any figure that this repeat has for it isn't a value either.", "Our DFT code repeated one HSE06 run for each charge that counts, on the structure that was picked from VASP's runs, with its own PAW files. Counting from the valence-band top, it has (+3/+2) at 3.09 eV (3.08 eV); (+2/+1) at 3.37 eV (3.38 eV); (+1/0) shallow, about 0.043 eV from the conduction-band bottom by a hydrogen-like model (shallow, about 0.043 eV from the conduction-band bottom by a hydrogen-like model). VASP's values are in brackets. Any hydrogen-like estimate comes from our DFT code's own mass. The gap, the step from the supercell's k-point to the true valence-band top and the permittivity weren't repeated. Our DFT code's orbitals weren't examined, so VASP's runs decide which states count. A shallow level is a hydrogen-like estimate, and the search for a deeper state wasn't repeated.", "VASP finds no acceptor level, and the states that our DFT code repeated give none."], "run_times": {"this_calculation": ["Our DFT code, HSE06 single point, 4 runs (1 k-point): from 24 s (73 atoms, charged cell) to 56 s (73 atoms, spin-polarised, charged cell) on 16 vCPUs (AMD EPYC), summing to 2.4 min.", "pydefect, finite-size charge corrections, 3 runs: 2 s each on 4 vCPUs (Intel Xeon), summing to 6 s.", "Our DFT code, r²SCAN single point with band energies (8 atoms, 225 k-points, bands at 26 k-points): 8 s on 4 vCPUs (AMD EPYC).", "Together these used 39 vCPU-minutes."]}}], "notes_on_the_results": {"notes": ["VASP then ran HSE06 on three of the defect's structures and on the perfect cell, with the atoms held. Those are the states that were stable in r²SCAN or might become so, and the hybrid hasn't tested any other charge. The valence-band top is the perfect cell's highest level, moved by r²SCAN's step from its k-point to the true top, and the gap of 3.5 eV is HSE06's by our DFT code.", "A carrier is widely spread in the hybrid. In so small a cell its exchange with itself and the size correction then make its level too deep, so that isn't settled.", "As the Fermi level rises through the gap, the defect's charge goes from +3 to +2, then +1, then 0. (+3/+2) isn't settled, and came out 3.08 eV above the valence-band top and 0.42 eV below the conduction-band bottom. (+2/+1) isn't settled, and came out 3.38 eV above the valence-band top and 0.12 eV below the conduction-band bottom. (+1/0) is shallow: no supercell had that charge, and a hydrogen-like model with a calculated band mass of 0.26 free-electron masses binds it by roughly 0.043 eV. No negative state was found to be stable in the gap.", "Counting from the valence-band top, the study from r²SCAN's energies, in the same gap, has (+3/+2) not settled; (+2/+1) not settled; (+1/0) shallow, about 0.043 eV from the conduction-band bottom by a hydrogen-like model. Not all of that study's levels are settled.", "At a charge of +3, it has 5 N at 1.88 to 2.16 Å. At a charge of +2, with one unpaired electron, it has 5 N at 1.90 to 2.16 Å. At a charge of +1, it has 3 N at 1.84 to 2.02 Å.", "At a charge of +2 a carrier has a wide orbital, which in so small a cell gains up to 0.16 eV too much by exchange with itself, so it may be bound that much less.", "No run was made at a charge of 0, so a deeper state there isn't ruled out. No run was made at a negative charge, since the search stops where PBEsol shows no level of the defect's own for more electrons, so such a state isn't ruled out.", "A shallow level's depth isn't the hybrid's own, since the model takes its mass and permittivity from the study in r²SCAN. HSE06 often makes so wide a gap too narrow, by a few tenths of an eV or, in the widest, by over 2 eV, so levels may lie further from one edge or both than is given, and one just inside the true gap may be missed."]}, "run_times": {"this_property": ["Our DFT code, r²SCAN single point (8 atoms, 96 k-points): 5 s on 4 vCPUs (AMD EPYC).", "Our DFT code, HSE06 single point with band energies (8 atoms, 108 k-points, bands at 1 k-point): 18 s on 16 vCPUs (AMD EPYC).", "Our DFT code, r²SCAN single point with band energies (8 atoms, 225 k-points, bands at 4 k-points): 6 s on 4 vCPUs (AMD EPYC).", "Our DFT code, r²SCAN DFPT Γ-point phonons, permittivity and Born charges with their ground state (8 atoms, 160 k-points, further k-points of its own for the field's response): 17 s on 16 vCPUs (AMD EPYC).", "pydefect, finite-size charge corrections, 12 runs: 2 to 3 s each on 4 vCPUs (Intel Xeon), summing to 25 s.", "Its runs, timed or not, include those on the perfect crystal, and the semilocal search for the defect's structures."]}}